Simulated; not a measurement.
{"formula": "Zn", "space_group": "P6_3/mmc", "property": "sound speeds, the Debye temperature, and rough estimates of the thermal conductivity", "method": {"name": "Christoffel's equation for sound, starting from the crystal as relaxed in r²SCAN", "program": "VASP 6.6.1", "run_in": "r²SCAN", "by_quantity": ["Debye temperature, longitudinal speed of sound, transverse speed of sound: r²SCAN, from the elastic constants"], "in_general": "The elastic constants, from strained cells in the ground state's own method, give the speeds and the Debye temperature. Cahill's model gives the conductivity of a glass, and Slack's formula a rough one for the crystal, with no scattering calculated and the anharmonicity guessed from Poisson's ratio. In our test on 51 measured crystals, with r²SCAN's elastic constants, Slack's was typically off by a factor of 2.6, either way. The ground state's own program gives the stresses. Our own scripts fit the elastic constants to them, and apply the published formulas."}, "values": {"longitudinal_sound_speed_of_a_polycrystal_in_km/s": 4.18, "shear_sound_speed_of_a_polycrystal_in_km/s": 2.39, "Debye_mean_of_the_sound_speeds_in_km/s": 2.53, "highest_sound_speed_in_any_direction_in_km/s": 5.31, "lowest_sound_speed_in_any_direction_in_km/s": 1.72, "acoustic_impedance_of_a_polycrystal_in_MRayl": 31.3, "Debye_temperature_from_the_elastic_constants_in_K": 308, "least_lattice_thermal_conductivity_at_300_K_by_Cahill's_model_in_W/(m_K)": 0.78, "lattice_thermal_conductivity_at_300_K_by_Slack's_formula_in_W/(m_K)": null}, "structure": {"cell": {"a": 2.602, "c": 4.954}, "sites": [["Zn", "2c", "1/3", "2/3", 0.25]], "relaxed_in": "r²SCAN", "starting_structure": "a measured one from the Crystallography Open Database"}, "notes_on_the_results": {"notes": ["Sound, from the elastic constants by VASP's r²SCAN: in a polycrystal 4.18 km/s lengthwise and 2.39 in shear, from a bulk modulus of 73.7 GPa, a shear modulus of 42.7 GPa and a density of 7.48 g/cm³. Its acoustic impedance is 31.3 MRayl.", "The three waves' speeds in km/s are 5.31, 3.23 and 2.24 along a; 2.74, 2.24 and 2.24 along c. Over all directions they range from 1.72 to 5.31.", "Debye temperature: 308 K, from a mean speed of 2.53 km/s, which is over the single crystal's directions and weights the slowest waves most.", "Cahill's model gives 0.78 W/(m K) at 300 K for the conductivity that its lattice would have as a glass, which is roughly the least that it could have.", "In r²SCAN it is a metal, whose electrons carry and scatter heat, so Slack's estimate is left out."]}, "run_times": {"this_calculation": ["The learned potential PET-OMat, finite-difference Hessian to precondition DFT's relaxation, 4 runs (2 atoms): 1 to 10 s each on 4 vCPUs (AMD EPYC), summing to 22 s.", "VASP, r²SCAN relaxation in a fixed cell for the elastic constants, 2 runs (2 atoms, 16,337 k-points, 1 step): 43 to 76 s each on 16 vCPUs (Intel Xeon).", "VASP, r²SCAN relaxation in a fixed cell for the elastic constants, 2 runs (2 atoms, 16,337 k-points, 2 steps): 8.4 to 11 min each on 32 vCPUs.", "Together these used 11 vCPU-hours."]}}